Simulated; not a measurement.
{"formula": "Bi3In5S12", "space_group": "C2/m", "property": "point defect", "of": {"defect": "S vacancy", "site": ["S", "4i", 0.1931, 0, 0.3483]}, "method": {"name": "r²SCAN supercell at one k-point, searched from several starting structures in PBEsol, corrected for its size, and set against HSE06's band edges", "program": "VASP 6.6.1, with our DFT code for the band edges and the permittivity, and pydefect 0.10.1 for the correction", "known_error": "Seven anion vacancies' levels were 0.6 eV from measured ones on average; formation energies were 0.5 eV off for Schottky and Frenkel pairs, nearly all in halides, and a like calculation of neutral oxygen vacancies was 0.8 eV off."}, "notes": ["The remaining notes are on the crystal's structure and ground state.", "With spin–orbit coupling a gap in r²SCAN is usually too narrow, so it needn't be nearer the real one than the gap without."], "caution": "Some of these results are doubtful; see the notes after them.", "structure": {"cell": {"a": 33.42, "b": 3.893, "c": 14.465, "beta": 90.37}, "sites": [["Bi", "4i", 0.1344, 0, 0.4855], ["Bi", "4i", 0.3228, 0, 0.7698], ["Bi", "4i", 0.447, 0, 0.2903], ["In", "2a", 0, 0, 0], ["In", "2c", 0, 0, 0.5], ["In", "4i", 0.0699, 0, 0.22], ["In", "4i", 0.2179, 0, 0.9161], ["In", "4i", 0.3264, 0, 0.2799], ["In", "4i", 0.4022, 0, 0.0058], ["S", "4i", 0.0057, 0, 0.3186], ["S", "4i", 0.0621, 0, 0.9013], ["S", "4i", 0.1144, 0, 0.6816], ["S", "4i", 0.1251, 0, 0.1028], ["S", "4i", 0.1931, 0, 0.3483], ["S", "4i", 0.2217, 0, 0.7372], ["S", "4i", 0.2277, 0, 0.0902], ["S", "4i", 0.3185, 0, 0.459], ["S", "4i", 0.3376, 0, 0.1016], ["S", "4i", 0.397, 0, 0.6897], ["S", "4i", 0.4473, 0, 0.473], ["S", "4i", 0.4661, 0, 0.8947]], "relaxed_in": "r²SCAN", "starting_structure": "a calculated one from the Materials Project"}, "values": {"host_band_gap_eV": 2.09, "stable_charges": [2, 0], "further_charges_may_be_stable": true, "transition_levels": [{"charges": "+2/0", "above_valence_band_eV": 1.6, "below_conduction_band_eV": 0.49}], "formation_energy_with_fermi_level_at_valence_band_top_eV": {"+2": -2.3, "0": 0.9}, "formation_energy_with_fermi_level_in_mid_gap_eV": -0.21, "growth_for_these_energies": {"favours_the_defect": "most", "chemical_potentials_from_elements_at_0_K_eV": {"S": -0.73}, "in_equilibrium_with": ["the phases into which the crystal would decompose, in its place", "elemental Bi", "solid In₂S₃ from the Materials Project", "solid BiInS₃ (structure by analogy)"]}, "opposite_growth": {"chemical_potentials_from_elements_at_0_K_eV": {"S": 0.0}, "in_equilibrium_with": ["the phases into which the crystal would decompose, in its place", "elemental S"], "adds_to_formation_energy_eV": 0.73}}, "ground_state": {"method": "r²SCAN", "program": "our DFT code", "energy_above_hull_meV_per_atom": 10, "magnetic_order": "none"}, "notes_on_the_results": {"notes": ["Charges from +2 to 0 were calculated, in a supercell of 120 atoms whose images lie 11.7 Å apart. There, at one mean-value k-point, away from Γ, VASP relaxed nine defect structures with PBEsol, and then, with r²SCAN, the best at each charge that the defect held. A relaxation stops, often at its first step in the second functional, once it is predicted to gain under 4 meV more in the first or 8 meV in the second, and that gain is counted. One that runs out of steps may have up to 50 meV left. The size correction (after Kumagai and Oba) uses a static permittivity of 28 to 63 by axis. Of three sites it is on the one that is lowest at a charge of +2, by 1.01 and 1.20 eV in PBEsol. Its other charges were started only there, and on another site its levels may differ. Of the 24 sites that S has, only three were calculated.", "Aligned by the mean electrostatic potential, HSE06's valence-band top lies 0.33 eV below r²SCAN's, and its conduction-band bottom 0.12 eV above r²SCAN's, whose gap is 1.65 eV with the supercell's settings. These values leave out spin–orbit coupling, which narrows the ground state's gap by 0.12 eV. Unless it is said below, a deep level stays put while those edges move, so its depth changes by that edge's shift.", "The level (+2/0) takes more than one electron at once (negative U), and there the charge +1 lies 0.12 eV higher with its electron self-trapped (and its self-interaction taken out).", "At a charge of +2, its 3 nearest Bi (at first 2.64 to 2.80 Å away) move about 0.45 Å outwards. At a charge of 0, its 3 nearest Bi (at first 2.64 to 2.80 Å away) move by up to 0.5 Å outwards and 0.2 Å inwards.", "These energies put the crystal 10 meV per atom above its competing phases of other formulas, which is within the functional's error, so it is taken as level with them, which narrows the chemical potentials' range or fixes them.", "The following capture's numbers are only for information, and aren't settled, since one of its two states is never stable. At a charge of +1 the defect can capture a hole from the valence-band top, which frees 1.72 eV. The atoms then move, by 9.9 amu^½ Å in mass-weighted distance, and give 0.85 eV to phonons, so the emission peaks at 0.87 eV. Of that relaxation, 0.13 eV is the correction for the cell's size, mostly for the ions' polarisation beyond it. The motion and its forces are only those within the cell. By the forces that set off that motion, the phonons' mean energy is 14 meV, and so the Huang–Rhys factor is 61. That makes the band 0.26 eV wide at half its height in the cold, and 0.50 eV at 300 K. The two states' parabolas cross 0.22 eV up, which is the classical barrier to capture without light. Any error in HSE06's gap passes into these energies. This capture is at the level (+2/+1), 1.72 eV above the valence-band top and 0.37 eV below the conduction-band bottom. That isn't among the levels above, since the state at a charge of +1 misses being stable by 0.12 eV where it comes nearest. In that state the electron traps itself. 57% of its orbital is on one Bi. The Bi's 4 bonds to S, of 2.65 to 2.94 Å, change by between −0.21 and +0.61 Å. The Bi moves 0.64 Å relative to those neighbours.", "No run was made at a negative charge, since the search stops where PBEsol shows no level of the defect's own for more electrons, so such a state isn't ruled out.", "With the Fermi level at the valence-band top, the formation energy is −0.58 eV at a charge of +1. By these runs that charge is never stable.", "With the Fermi level less than 1.15 eV above the valence-band top its energy is below zero, so it would form until it had pushed the Fermi level back.", "The remaining notes are on the crystal's structure and ground state.", "The crystal's relaxation began in space group P1 with 40 atoms in the primitive cell, and ended within 0.03 Å of the higher symmetry of space group C2/m.", "The ground state's band edges weren't searched for again with spin–orbit coupling, so its gap with that may be too wide.", "Spin–orbit coupling narrows the gap in r²SCAN little, if at all. In our tests on such compounds of Pb, Bi or Po, that gap was typically 20 to 30% narrower than HSE06's, which may itself be too wide."]}, "run_times": {"this_property": ["Our DFT code, r²SCAN single point, 2 runs (40 atoms): 12 s (10 k-points) and 76 s (48 k-points) on 16 vCPUs (Intel Xeon).", "Our DFT code, HSE06 single point with band energies (40 atoms, 6 k-points, bands at 4 k-points): 5.5 min on 32 vCPUs (Intel Xeon).", "Our DFT code, r²SCAN single point with band energies (40 atoms, 20 k-points, bands at 4 k-points): 17 s on 16 vCPUs (AMD EPYC).", "Our DFT code, r²SCAN DFPT Γ-point phonons, permittivity and Born charges with their ground state (40 atoms, 20 k-points, further k-points of its own for the field's response): 21 min on 16 vCPUs (Intel Xeon).", "Our DFT code, r²SCAN DFPT Γ-point phonons with their ground state (40 atoms, 64 k-points): 74 min on 16 vCPUs (Intel Xeon).", "pydefect, finite-size charge corrections, 10 runs: 2 to 10 s each on 4 vCPUs, summing to 35 s.", "Its runs, timed or not, include those on the perfect crystal, and any on an element, but not those behind its hull of competing phases."]}}